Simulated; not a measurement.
{"formula": "Ba4NS", "space_group": "C2/m", "property": "magnetic moments under pressure", "method": {"name": "r²SCAN+rVV10, from cells of slightly less and more volume with the shape and atoms relaxed, at 0 K", "program": "dft", "known_error": "In our tests of r²SCAN on three strongly magnetic metals, the net moment's fall with pressure was within 12% of the measured one in two of them, but three times too small in YFe₂, and in 29 crystals whose d ln m/d ln V was 1 or more, another meta-GGA found no magnetic order in half, and typically differed by a factor of two in the rest."}, "notes": ["Its molecules, chains or layers are only weakly bound to one another, so the modulus, and any slope per GPa, is rough."], "caution": "Some of these results are doubtful; see the notes after them.", "structure": {"cell": {"a": 15.407, "b": 4.163, "c": 7.499, "beta": 101.66}, "sites": [["Ba", "4i", 0.1101, 0, 0.7556], ["Ba", "4i", 0.3966, 0, 0.8117], ["N", "2a", 0, 0, 0], ["S", "2d", 0, 0.5, 0.5]], "relaxed_in": "r²SCAN+rVV10", "starting_structure": "a calculated one from the Alexandria database"}, "values": {"log_moment_slope_with_log_volume": -1.41, "hydrostatic_bulk_modulus_GPa": 18.7}, "ground_state": {"method": "r²SCAN+rVV10", "program": "dft", "energy_above_hull_meV_per_atom": 93, "magnetic_order": "ferromagnetic", "kind_of_order_is_decided_in_this_method": false}, "notes_on_the_results": {"notes": ["With 2% less and more volume (steps of 0.02 in ln V), and the shape and atoms relaxed, in the same magnetic order, the pressure changes by +0.39 and −0.36 GPa, which is a bulk modulus of 18.7 GPa. Each 1% of volume changes a by 0.52%, b by 0.32% and c by 0.29%, and the angles too.", "The integral of the spin density's size, which is 0.13 μB per atom, changes by +2.79% when squeezed and by −2.87% when stretched, so d ln m/d ln V is −1.41. The net moment changes by −0.022 and +0.023 μB per formula unit.", "In this method a strain lowers the structure's energy, so it is mechanically unstable, and these results are for it with its symmetry kept.", "The remaining notes are on the crystal's structure and ground state.", "The magnetic order is undecided, since no order with opposed spins was tried. DFT often gives a metal weak moments that the real one lacks, so this one's may not be real."]}, "run_times": {"this_property": ["r²SCAN+rVV10 relaxation in a fixed cell, 9 runs (6 atoms, 432 k-points, spin-polarised): from 36 s (1 step) to 78 s (3 steps) on 16 vCPUs (Intel Xeon), summing to 7.2 min."]}}